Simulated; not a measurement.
{"formula": "C2H12Cl6N6Sn", "space_group": "C2/c", "property": "electric field gradients and quadrupole couplings", "method": {"name": "r²SCAN+rVV10", "program": "dft", "known_error": "In our tests on 74 crystals, 83 quadrupole couplings of various elements lay typically 10% from the measured ones, and within 25% four times in five, though small ones can be far off."}, "notes": ["The gradients are for atoms at rest. Vzz is the tensor's principal value of largest size. A coupling is the size of eQVzz/h, for the isotope's tabulated quadrupole moment Q (Stone, IAEA, INDC(NDS)-0833, 2021). A site's number counts its element's sites in the structure's order.", "Spin–orbit coupling is left out, which can move the gradients at and beside Sn. In our tests it moved some heavy elements' by next to nothing, and Bi's in Bi₂Se₃ by over half.", "Our tests had no ²H, and no ¹⁴N in a molecule. Where water or a CH₃, NH₃ or NH₄ group turns, a measured coupling is an average, and can be far smaller.", "The remaining notes are on the crystal's structure and ground state.", "In a crystal of molecules, the gap in r²SCAN+rVV10 was typically 35 to 45% narrower than by G₀W₀ in our tests."], "structure": {"cell": {"a": 15.005, "b": 8.653, "c": 13.167, "beta": 122.63}, "sites": [["Sn", "4e", 0, 0.1494, 0.25], ["C", "8f", 0.1168, 0.3505, 0.6435], ["N", "8f", 0.0291, 0.3499, 0.6454], ["N", "8f", 0.1613, 0.2175, 0.6434], ["N", "8f", 0.1613, 0.4837, 0.6446], ["H", "8f", 0.0088, 0.2499, 0.862], ["H", "8f", -0.0071, 0.4497, 0.643], ["H", "8f", 0.1208, 0.1174, 0.6267], ["H", "8f", 0.1314, 0.4141, 0.15], ["H", "8f", 0.2202, 0.2172, 0.6275], ["H", "8f", 0.2283, 0.4861, 0.6439], ["Cl", "8f", 0.0778, 0.1496, 0.1275], ["Cl", "8f", 0.1267, 0.0488, 0.8811], ["Cl", "8f", 0.1255, 0.3528, 0.3755]], "relaxed_in": "r²SCAN+rVV10", "starting_structure": "a measured one from the Crystallography Open Database"}, "values": {"sites": {"Sn": {"Vzz_1e21_V_per_m2": 0.42, "asymmetry": 0.64}, "C": {"Vzz_1e21_V_per_m2": 2.67, "asymmetry": 0.04}, "N1": {"Vzz_1e21_V_per_m2": -8.76, "asymmetry": 0.3, "isotope": "14N", "quadrupole_coupling_size_MHz": 4.33, "highest_NQR_line_MHz": 3.57}, "N2": {"Vzz_1e21_V_per_m2": -8.61, "asymmetry": 0.32, "isotope": "14N", "quadrupole_coupling_size_MHz": 4.25, "highest_NQR_line_MHz": 3.52}, "N3": {"Vzz_1e21_V_per_m2": -8.74, "asymmetry": 0.29, "isotope": "14N", "quadrupole_coupling_size_MHz": 4.32, "highest_NQR_line_MHz": 3.56}, "H1": {"Vzz_1e21_V_per_m2": 3.49, "asymmetry": 0.2, "isotope": "2H", "quadrupole_coupling_size_MHz": 0.241, "highest_NQR_line_MHz": 0.193}, "H2": {"Vzz_1e21_V_per_m2": 3.49, "asymmetry": 0.2, "isotope": "2H", "quadrupole_coupling_size_MHz": 0.241, "highest_NQR_line_MHz": 0.193}, "H3": {"Vzz_1e21_V_per_m2": 3.49, "asymmetry": 0.2, "isotope": "2H", "quadrupole_coupling_size_MHz": 0.242, "highest_NQR_line_MHz": 0.193}, "H4": {"Vzz_1e21_V_per_m2": 3.51, "asymmetry": 0.2, "isotope": "2H", "quadrupole_coupling_size_MHz": 0.242, "highest_NQR_line_MHz": 0.194}, "H5": {"Vzz_1e21_V_per_m2": 3.5, "asymmetry": 0.19, "isotope": "2H", "quadrupole_coupling_size_MHz": 0.242, "highest_NQR_line_MHz": 0.193}, "H6": {"Vzz_1e21_V_per_m2": 3.52, "asymmetry": 0.2, "isotope": "2H", "quadrupole_coupling_size_MHz": 0.243, "highest_NQR_line_MHz": 0.194}, "Cl1": {"Vzz_1e21_V_per_m2": 16.5, "asymmetry": 0.22, "Vzz_axis": "towards a neighbouring Sn", "isotope": "35Cl", "quadrupole_coupling_size_MHz": 32.5, "highest_NQR_line_MHz": 16.4}, "Cl2": {"Vzz_1e21_V_per_m2": 16.6, "asymmetry": 0.2, "Vzz_axis": "towards a neighbouring Sn", "isotope": "35Cl", "quadrupole_coupling_size_MHz": 32.9, "highest_NQR_line_MHz": 16.6}, "Cl3": {"Vzz_1e21_V_per_m2": 16.2, "asymmetry": 0.21, "Vzz_axis": "towards a neighbouring Sn", "isotope": "35Cl", "quadrupole_coupling_size_MHz": 32.0, "highest_NQR_line_MHz": 16.1}}}, "ground_state": {"method": "r²SCAN+rVV10", "program": "dft", "energy_above_hull_meV_per_atom": 23, "magnetic_order": "none"}, "notes_on_the_results": {"notes": ["By Löwdin's projections, Cl1's p orbital along the axis of Vzz holds 1.63 electrons, and the two across it 1.93 each on average; Cl2's p orbital along the axis of Vzz holds 1.63 electrons, and the two across it 1.93 each on average; Cl3's p orbital along the axis of Vzz holds 1.64 electrons, and the two across it 1.93 each on average. These counts move charge from anions to cations, so they compare only between sites with like neighbours, and to about 0.03 electron. In our tests such counts followed large changes of a gradient, but not always those of about 10%.", "The remaining notes are on the crystal's structure and ground state.", "Its volume ends 6% smaller than in the measured structure from which it began. The calculation leaves out thermal and zero-point expansion."]}, "run_times": {"this_property": ["r²SCAN+rVV10 single point with electric field gradients (54 atoms, 60 k-points): 12 s on 16 vCPUs (AMD EPYC).", "r²SCAN+rVV10 single point (54 atoms, 60 k-points): 20 s on 16 vCPUs (AMD EPYC).", "Together these used 8.5 vCPU-minutes."]}}